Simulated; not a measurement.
{"formula": "NiRhTeO6", "space_group": "P4_2nm", "property": "effective masses", "method": {"name": "r²SCAN+U without spin–orbit coupling or phonons, as the bare bands' conductivity masses, averaged over each edge's carriers at 300 K", "program": "The DFT code and BoltzTraP2 26.3.1"}, "notes": ["A carrier's mass is the harmonic mean over directions.", "The distance to the next band is the least at one k-point, among the states within 0.1 eV of the edge.", "A density-of-states mass is that of one band with both spins which would hold as many carriers.", "Spin–orbit coupling on its heavy atoms can change the masses markedly.", "The moments are held in their order, which a real crystal may have lost at 300 K. Another order, even of nearly the same energy, can halve or double a heavy mass.", "These masses can depend strongly on the U, and with the same U two codes differed by a quarter in one of our tests. Real carriers in such a crystal may hop as small polarons, which are left out.", "Coordinates of k are in the reciprocal axes of the conventional cell.", "The remaining notes are on the crystal's structure and ground state.", "The magnetic orders were compared without spin–orbit coupling, which is strong on Rh, and can change which is lowest.", "r²SCAN+U can choose the wrong magnetic order, or give one to a crystal that really has none."], "caution": "Some of these results are doubtful; see the notes after them.", "structure": {"cell": {"a": 4.571, "c": 9.202}, "sites": [["Ni", "2a", 0, 0, 0], ["Rh", "2a", 0, 0, 0.3333], ["Te", "2a", 0, 0, 0.667], ["O", "4c", 0.1907, 0.1907, 0.5031], ["O", "4c", 0.1962, 0.1962, 0.8298], ["O", "4c", 0.2003, 0.2003, 0.1677]], "relaxed_in": "r²SCAN+U (U = 2.4 eV on Ni)", "starting_structure": "a calculated one from the Alexandria database"}, "values": {"electron_mass_mₑ": 6.0, "electron_masses_by_direction_mₑ": {"in the ab plane": 5.1, "along c": 8.9}, "electron_density_of_states_mass_mₑ": 7.4, "effective_density_of_conduction_states_at_300_K_per_cm3": 5e+20, "conduction_bottom_at": "near k = (0.46, 0, 0)", "distance_to_the_next_conduction_band_of_its_spin_eV": 0.0, "distance_to_the_conduction_bottom_of_the_other_spin_eV": 0.83, "hole_mass_mₑ": 2.8, "hole_masses_by_direction_mₑ": {"in the ab plane": 2.0, "along c": 17}, "hole_density_of_states_mass_mₑ": 3.1, "effective_density_of_valence_states_at_300_K_per_cm3": 1.4e+20, "valence_top_at": "Z", "distance_to_the_next_valence_band_of_its_spin_eV": 0.0, "distance_to_the_valence_top_of_the_other_spin_eV": 0.15}, "ground_state": {"method": "r²SCAN+U", "program": "dft", "energy_above_hull_meV_per_atom": 20, "magnetic_order": "ferromagnetic", "kind_of_order_is_decided_in_this_method": false}, "notes_on_the_results": {"notes": ["Two bands of one spin meet at the valence top.", "HSE06 puts the conduction bottom near k = (0.4, 0, 0), so the electrons' masses may differ from these.", "HSE06 puts the valence top at Γ, so the holes' masses may differ from these.", "The gap of these bands, 0.17 eV, is well under HSE06's, 1.50, but HSE06 can overstate the gaps of such compounds, so either may be the nearer.", "The real crystal may be a metal, without these band edges.", "The remaining notes are on the crystal's structure and ground state.", "The magnetic order is undecided, since the lowest states are too close to rank with confidence.", "The gap depends on the order: in r²SCAN+U and on the same k-points, another state, with opposed spins and no net moment, has a gap that is 0.07 eV wider.", "The crystal has moments on Rh, which has no U, and in our tests on such compounds so narrow a gap in r²SCAN+U was typically a seventh of HSE06's."], "on_the_method": {"known_error": "We have no test on magnets or on bands as narrow as its electrons', whose masses depend strongly on the functional and the U, and whose real carriers often hop as small polarons."}}, "run_times": {"this_property": ["r²SCAN+U single point with band energies, 5 runs (18 atoms, 200 k-points, spin-polarised): from 26 s (bands at 40 k-points) to 75 s (bands at 320 k-points) on 16 vCPUs (AMD EPYC), summing to 4.8 min.", "r²SCAN+U single point with band energies (18 atoms, 200 k-points, bands at 2 k-points, spin-polarised): 45 s on 4 vCPUs (AMD EPYC).", "BoltzTraP2, band interpolation and Boltzmann transport (18 atoms, 7 bands, 395 irreducible k-points): 8 s on 4 vCPUs (AMD EPYC).", "Together these used 80 vCPU-minutes."]}}